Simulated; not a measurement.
{"formula": "SiOF2", "space_group": "P2_1", "property": "effective masses", "method": {"name": "r²SCAN+rVV10 without spin–orbit coupling or phonons, as the bare bands' conductivity masses, averaged over each edge's carriers at 300 K", "program": "The DFT code and BoltzTraP2 26.3.1", "known_error": "We have no test on bands as narrow as its holes', whose masses depend strongly on the functional, and whose real carriers often hop as small polarons, while in our tests the electrons' masses of 12 semiconductors were 8% off HSE06's."}, "notes": ["A carrier's mass is the harmonic mean over directions.", "The distance to the next band is the least at one k-point, among the states within 0.1 eV of the edge.", "Values are capped at 50 mₑ. A heavier mass is only rough, and the interpolation's noise can make it far too light.", "Coordinates of k are in the reciprocal axes of the conventional cell.", "The remaining notes are on the crystal's structure and ground state.", "The gap of a halide in r²SCAN+rVV10 is typically 25 to 35% too narrow, by our tests."], "structure": {"cell": {"a": 4.903, "b": 8.21, "c": 5.259, "beta": 90.58}, "sites": [["Si", "2a", 0.0199, 0, 0.3174], ["Si", "2a", 0.3159, 0.7466, -0.0069], ["O", "2a", 0.1479, 0.8335, 0.2146], ["O", "2a", 0.1728, 0.5828, 0.8951], ["F", "2a", 0.1541, 0.4654, 0.4404], ["F", "2a", 0.2551, 0.1208, 0.3946], ["F", "2a", 0.3916, 0.2054, 0.9015], ["F", "2a", 0.3491, 0.8681, 0.7645]], "relaxed_in": "r²SCAN+rVV10", "starting_structure": "a calculated one from the Open Quantum Materials Database"}, "values": {"electron_mass_mₑ": 0.58, "electron_masses_by_direction_mₑ": {"along b": 0.57, "along a": 0.58, "along c": 0.59}, "electron_density_of_states_mass_mₑ": 0.58, "effective_density_of_conduction_states_at_300_K_per_cm3": 1.1e+19, "conduction_bottom_at": "Γ", "distance_to_the_next_conduction_band_eV": 2.14, "hole_mass_mₑ": 20, "hole_masses_by_direction_mₑ": {"along a": 14, "along b": 15, "along c": "over 50"}, "hole_density_of_states_mass_mₑ": 22, "effective_density_of_valence_states_at_300_K_per_cm3": 2.6e+21, "valence_top_at": "near k = (0.5, 0.33, 0)", "distance_to_the_next_valence_band_eV": 0.0}, "ground_state": {"method": "r²SCAN+rVV10", "program": "dft", "energy_above_hull_meV_per_atom": 20, "magnetic_order": "none"}, "notes_on_the_results": {"notes": ["Holes, whose edge lies at a point near k = (0.5, 0.33, 0): 14.1 mₑ along a, 14.6 along b and 86 along c, with a harmonic mean of 19.9. Their density-of-states mass, with all bands and valleys, is 21.9 mₑ. At the edge's own wavevector, the next band lies 0.03 eV lower. Among the states within 0.1 eV of the edge, that vertical distance falls to zero.", "The remaining notes are on the crystal's structure and ground state.", "The crystal lies 20 meV per atom above another structure of this formula, one from our own calculations in space group P2_12_12_1."]}, "run_times": {"this_property": ["r²SCAN+rVV10 single point with band energies, 5 runs (16 atoms, 48 k-points): from 6 s (bands at 84 k-points) to 62 s (bands at 320 k-points) on 16 vCPUs, summing to 2.4 min.", "r²SCAN+rVV10 single point with band energies (16 atoms, 48 k-points, bands at 1 k-point): 12 s on 4 vCPUs (Intel Xeon).", "BoltzTraP2, band interpolation and Boltzmann transport (16 atoms, 5 bands, 467 irreducible k-points): 5 s on 4 vCPUs (Intel Xeon).", "Together these used 40 vCPU-minutes."]}}